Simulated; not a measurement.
{"formula": "C16H18O6", "space_group": "P-1", "property": "Bader charges", "method": {"name": "r²SCAN+rVV10, with Bader's analysis of the density", "program": "our DFT code", "known_error": "In our tests on over 100 crystals, our DFT code's and VASP's mean charges of an element differed by 0.01 e in the median, and by about 0.3 e at most, in perchlorates, where our DFT code's match a calculation with all the electrons."}, "notes": ["Sites are numbered by element in the order of the structure's list, and are given only where an element's atoms differ by 0.05 e or more.", "A Bader charge is not an oxidation state: in a salt it's usually smaller, and in an alloy it also counts how the atoms share the space.", "Our own script averages the atoms' charges, and gives any maximum of the density on a bond between two like atoms of a non-metal or metalloid to those atoms.", "The remaining notes are on the crystal's structure and ground state.", "In a crystal of molecules, the gap in r²SCAN+rVV10 was typically 35 to 45% narrower than by G₀W₀ in our tests."], "structure": {"cell": {"a": 4.741, "b": 5.569, "c": 13.343, "alpha": 102.32, "beta": 93.86, "gamma": 91.8}, "sites": [["C", "2i", -0.0138, 0.3373, 0.1839], ["C", "2i", 0.121, 0.1212, 0.1602], ["C", "2i", 0.2044, 0.6266, 0.7356], ["C", "2i", 0.3162, 0.2564, 0.5361], ["C", "2i", 0.3159, 0.0628, 0.0787], ["C", "2i", 0.3413, 0.2067, 0.0055], ["C", "2i", 0.4982, 0.3478, 0.635], ["C", "2i", 0.4774, 0.8544, 0.072], ["H", "2i", 0.0611, -0.0016, 0.7386], ["H", "2i", 0.0252, 0.4867, 0.1461], ["H", "2i", 0.1715, 0.396, 0.5219], ["H", "2i", 0.1933, 0.0903, 0.5402], ["H", "2i", 0.2136, 0.3652, 0.0073], ["H", "2i", 0.4486, 0.2135, 0.4713], ["H", "2i", 0.3693, 0.7943, 0.3456], ["H", "2i", 0.3706, 0.4894, 0.367], ["H", "2i", 0.4666, 0.7452, 0.1298], ["O", "2i", 0.0809, 0.9423, 0.2105], ["O", "2i", 0.2585, 0.7807, 0.6839], ["O", "2i", 0.3215, 0.4072, 0.7208]], "relaxed_in": "r²SCAN+rVV10", "starting_structure": "a measured one from the Crystallography Open Database"}, "values": {"mean_charges_e": {"C": 0.31, "H": 0.12, "O": -1.2}, "charges_of_unlike_sites_e": {"C1": 0.01, "C2": 0.6, "C3": 1.53, "C4": -0.02, "C5": -0.01, "C6": -0.02, "C7": 0.43, "C8": -0.02, "H1": 0.65, "H2": 0.09, "H3": 0.01, "H4": 0.02, "H5": 0.05, "H6": 0.05, "H7": 0.07, "H8": 0.05, "H9": 0.1, "O1": -1.21, "O2": -1.24, "O3": -1.15}, "mean_basin_volumes_Å3": {"C": 9.1, "H": 5.8, "O": 15.6}}, "ground_state": {"method": "r²SCAN+rVV10", "program": "our DFT code", "energy_above_hull_meV_per_atom": 178, "magnetic_order": "none"}, "notes_on_the_results": {"notes": ["The remaining notes are on the crystal's structure and ground state.", "Its volume ends 9% smaller than in the measured structure from which it began. The calculation leaves out thermal and zero-point expansion."]}, "run_times": {"this_property": ["Our DFT code, r²SCAN+rVV10 single point with Bader charges (40 atoms, 140 k-points): 28 s on 16 vCPUs (AMD EPYC)."]}}